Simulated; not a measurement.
{"fragment": "Zr(cyclo[CCHCHCHCH])Cp", "formula": "ZrC10H9", "abbreviations": {"Cp": "cyclopentadienyl, C5H5"}, "face": "D0₂₃-ZrAl₃(110)", "about": "Part of a network of reactions for the thermal atomic layer deposition of ZrAl3 on itself. The slab was cut from the crystal at rev-vdW-DF2's lattice (a = 4.007, c = 17.296 Å), and is 8.6 Å thick, with its lowest 57% of atoms held and Al outermost. In rev-vdW-DF2 it had the lowest surface energy of 26 endings of 5 low-index faces that aren't polar, each in its smallest cell, at chemical potentials midway between those of the film's equilibria with its two neighbouring solids. In rev-vdW-DF2's tests of this slab with Cl, CO and an adatom, a finer k-mesh than the energies' moved an energy of adsorption by up to 0.03 eV (1.9%), a wider cell (where the site was the same) by 0.01 eV (0.7%), and more held layers by 0.05 eV (3.6%), where the percentages are of those energies' mean size. The film is taken to be this form of the crystal, though it may grow in another, or be amorphous.", "method": "Plane-wave PAW DFT. rev-vdW-DF2 made the structures and vibrations, from starts that learned potentials proposed, and r²SCAN+rVV10, optB88-vdW and RPBE are single points on those structures. optB88-vdW is close kin to rev-vdW-DF2, so their agreement shows little, and RPBE has no dispersion, so it binds large fragments too weakly. A star marks what is adsorbed. Each fragment is alone in its cell on a clean face, where a film that grows is crowded and rough. Energies are electronic, with no zero-point energy unless they say so. The slab is Al110Zr30, with its lowest 80 atoms held, in a cell of 2.45 nm² by 27.5 Å, with a dipole correction. Its k-mesh is 2×2 shifted for structures and 2×2 shifted for energies, which are extrapolated from a Gaussian smearing of 0.2 eV. Each energy had a search for lower electronic states. rev-vdW-DF2's also tested for a magnet, and the other methods have spin only where it found one. Free molecules and solids were relaxed in rev-vdW-DF2 too, in cells and meshes of their own, and each method has one cutoff for them and the slab. Atoms count as bonded within 1.22 times the sum of their covalent radii plus 0.1 Å, and hollows of different stacking aren't told apart. Wavenumbers are with the slab held still, so by the reduced mass the stretch of a bond to one of its atoms is too low, by up to about half where that atom is much the lighter.", "search": "The learned potential PET-MAD relaxed 112 starts, which were made by docking it at random sites. It then tried 96 changes to the lowest. Another learned potential relaxed 144 more starts. DFT relaxed 4 of the proposed structures.", "known_errors": ["Against 9 binding energies of H, O and small molecules on Ru, Rh and Ir, derived from measurements, the mean absolute error was 0.33 eV (29% of the mean size) in rev-vdW-DF2, 0.49 (43%) in r²SCAN+rVV10, 0.33 (29%) in optB88-vdW and 0.29 (25%) in RPBE. In rev-vdW-DF2, all of them were too strong. RPBE's error is mostly that of NH₃ and two alkanes, which it binds too weakly or not at all. In rev-vdW-DF2, 7 differences between them of over 0.2 eV (0.61 on average) were 25% off, and 100% had the right sign. So rev-vdW-DF2 missed our pass mark (0.2 eV and 25%, with differences under 50% off and 85% right in sign). Trends between faces are barely tested. No measured case had a halogen, a precursor or a large ligand, or was on Mo or a compound.", "In all 26 whole reactions that were checked against tabulated enthalpies (of metal halides, carbonyls and RuO₄), all four methods put the way from the gaseous precursor to the film too far uphill, by a mean 1.6 to 1.9 eV a molecule (47% to 57% of the mean size). Their spread doesn't show this error, and how it's shared among the steps is unknown.", "A random 75 early fragments were searched again, about three times as hard and from another seed. In rev-vdW-DF2 that found a state over 0.1 eV lower (3% of a mean formation energy) in 6 of them, by at most 0.8 eV. The larger ones among them had had about 50 to 65 starts on PET-MAD, where later ones have 112."], "first_starts_that_became_something_else_on_PET-MAD": {"Zr([CH]1[CH][CH][C]([CH]2[CH][CH][CH][CH]2)[CH]1)*": 3, "ZrH(cyclo[CCHCHCHCH])2*": 2, "Zr(cyclo[CCCHCHCH])(Cp)* + H*": 1}, "formation_energy_eV": {"reaction": "Zr(solid) + 10 CH4(g) → Zr(cyclo[CCHCHCHCH])(Cp)* + 15.5 H2(g)", "rev-vdW-DF2": 8.7, "r²SCAN+rVV10": 9.92, "optB88-vdW": 8.61, "RPBE": 11.15, "range": "2.54 eV, 26% of their mean size (1.31 eV without RPBE)", "signs": "agree"}, "in_rev-vdW-DF2": {"bonded": "Zr to 5 Al; C to 1 Al (×4)", "bonds_to_the_slab_Å": {"Zr1–Al(s)": [2.84, 2.9, 2.96, 2.98, 3.05], "C12–Al(s)": [2.11], "C13–Al(s)": [2.5], "C15–Al(s)": [2.3], "C19–Al(s)": [2.45]}, "own_bonds_Å": {"Zr1–C2": 2.54, "Zr1–C4": 2.5, "C2–C4": 1.43, "Zr1–C6": 2.5, "C4–C6": 1.42, "Zr1–C8": 2.51, "C6–C8": 1.42, "Zr1–C10": 2.54, "C2–C10": 1.42, "C8–C10": 1.42, "Zr1–C12": 2.33, "C12–C13": 1.45, "C13–C15": 1.44, "C15–C17": 1.42, "C12–C19": 1.45, "C17–C19": 1.41}, "bader_charge_e": -0.49, "bader_charges_e": {"Zr1": 1.41, "C2": -0.18, "C4": -0.16, "C6": -0.13, "C8": -0.15, "C10": -0.15, "C12": -0.77, "C13": -0.22, "C15": -0.33, "C17": -0.06, "C19": -0.17}, "work_function_eV": {"clean": 4.21, "with_it": 4.0}, "largest_move_of_a_slab_atom_Å": 0.34, "poses_and_their_eV_above_it_on_the_structures_mesh": [["Zr to 5 Al; C to 1 Al (×4)", 0.0], ["Zr to 3 Al and 1 Zr; C to 2 Al", 0.11], ["Zr to 4 Al and 1 Zr; C to 1 Al (×2)", 0.22]], "structure_Å": "Zr1 0.00 0.00 1.36; C2 -0.42 2.04 2.81; H3 -0.35 3.06 2.44; C4 0.65 1.30 3.39; H5 1.68 1.64 3.50; C6 0.12 0.07 3.85; H7 0.68 -0.72 4.35; C8 -1.26 0.03 3.53; H9 -1.95 -0.78 3.75; C10 -1.59 1.25 2.89; H11 -2.58 1.54 2.52; C12 0.91 -2.09 1.85; C13 2.32 -2.40 1.82; H14 3.11 -1.70 1.58; C15 2.53 -3.71 2.37; H16 3.49 -4.13 2.67; C17 1.26 -4.24 2.72; H18 1.07 -5.21 3.16; C19 0.29 -3.27 2.40; H20 -0.79 -3.39 2.56; Al(s) -0.02 -0.06 -1.48; Al(s) -0.05 -2.66 0.05; Al(s) -2.35 -1.11 0.08; Al(s) 2.33 1.08 -0.16; Al(s) -0.06 2.55 -0.32; Al(s) 2.53 -4.23 0.13"}, "notes_on_the_results": {"doubts": ["It has a ring that lies on the slab, and holds its Zr by only one carbon, so it's well on the way to splitting."]}, "run_times": ["a search for a fragment's poses with the learned potential PET-MAD (160 atoms): 1,471 s on 16 vCPUs (Intel Xeon).", "relaxations with a learned potential, and not DFT (160 atoms): 39 s on one shared H100.", "rev-vdW-DF2 relaxation of a slab, 5 runs (140 to 160 atoms): 65 to 1,506 s each on 16 vCPUs (AMD EPYC, Intel Xeon).", "rev-vdW-DF2 single point on a slab, with a search for lower electronic states, 3 runs (140 to 160 atoms): 54 to 499 s each on 16 vCPUs (AMD EPYC).", "r²SCAN+rVV10 single point on a slab, with a search for lower electronic states, 2 runs (140 to 160 atoms): 268 to 318 s each on 16 vCPUs (Intel Xeon).", "optB88-vdW single point on a slab, with a search for lower electronic states, 2 runs (140 to 160 atoms): 76 to 87 s each on 16 vCPUs (AMD EPYC, Intel Xeon).", "RPBE single point on a slab, with a search for lower electronic states, 2 runs (140 to 160 atoms): 33 to 50 s each on 16 vCPUs (AMD EPYC).", "rev-vdW-DF2 force constants of an adsorbate by finite differences in the DFT code, 4 runs (160 atoms): 909 to 1,815 s each on 16 vCPUs (AMD EPYC, Intel Xeon)."]}